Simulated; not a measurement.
{"film": "IrSi", "face": "IrSi(011)", "precursor": "Ir(acac)(CO)2", "co_reactants": ["Si2Cl6", "H2"], "abbreviations": {"Hacac": "acetylacetone (enol), C5H8O2", "acac": "acetylacetonate, C5H7O2"}, "about": "A calculated cycle of thermal atomic layer deposition (ALD), in growth on one face of the film itself, so it says nothing of nucleation on another material. Its values are calculated, and use a measurement only where they say so. The precursor and the process may never have been tried, and volatility wasn't calculated. * marks an adsorbed species, (g) a gas and (s) a solid. Formulas show which atoms are joined, and no multiple bonds.", "caveat": "In rev-vdW-DF2's tests of this slab with Cl, CO and an adatom, a finer k-mesh than the energies' moved an energy of adsorption by up to 0.03 eV (1.6%), and more held layers by 0.07 eV (4.1%), where the percentages are of those energies' mean size.", "series": ["Thermal ALD on IrSi(011) with Si2Cl6 and then H2, in which the metal's precursor changes", "Thermal ALD on IrSi(011) from Ir(acac)(CO)2, in which the co-reactant changes", "Thermal ALD from Ir(acac)(CO)2 and Si2Cl6 and then H2, in which the film or its face changes"], "conditions": "Ir(acac)(CO)2 at 10 Pa for 2 s, then Si2Cl6 at 100 Pa for 10 s, then H2 at 100 Pa for 10 s, each followed by 5 s in vacuum.", "method": {"slab": "The slab was cut from the crystal at rev-vdW-DF2's lattice (a = 5.556, b = 3.295, c = 6.265 Å), and is 7.4 Å thick, with its lowest 50% of atoms held and Si outermost. In rev-vdW-DF2 it had the lowest surface energy, by only 1 to 3%, of 38 endings of 9 low-index faces that aren't polar, each in its smallest cell, at chemical potentials midway between those of the film's equilibria with its two neighbouring solids.", "dft": "Plane-wave PAW DFT in our DFT code. Each adsorbed fragment and each step was calculated alone on a slab about 11 to 14 Å wide. Learned potentials proposed poses and paths, and rev-vdW-DF2 gave the structures and the adsorbates' harmonic vibrations. r²SCAN+rVV10, optB88-vdW and RPBE are single points on those. optB88-vdW is close kin to rev-vdW-DF2, so their agreement shows little. RPBE has no dispersion, and can leave a molecule unbound on those structures, which acts as a false barrier to its landing, so its kinetics means little for bulky precursors.", "network": "The steps were listed by rule: the loss of each ligand, the scissions of small fragments, chosen transfers of H and of ligands, and the ways to volatile products. A step outside that list may be faster. A metal complex or silane that any of our cycles doses is taken only in the pose in which it lands, even where a step makes it on the face. Some have a form that is lower by 0.2 to about 2 eV, so such a step can be far too slow. A larger ligand breaks down only by the one or two routes that a rough search with the learned potential PET-MAD found easiest, and takes H in one order. That choice matters: for one Ru precursor, adding other cycles' carbon fragments cut the growth 7 to 600 times, and the precursor's own deposition thousands of times.", "rates": "Harmonic transition-state theory, on the adsorbates' own modes less a saddle's lowest, with those under 50 cm⁻¹ raised to that, and ideal gases with their full entropy. There's no tunnelling, and equivalent paths count once. Diffusion and a molecule's landing in its adsorbed state are assumed to have no barrier. An atom joins or leaves a solid, with no barrier, as a bare adatom. On a flat face a lone one usually lies well above the solid, so the last ligand may leave more easily at a real step or island. A metal atom can also do so with one of the face's O, as at a kink, and in a further run with one halogen. Either can give etching, which may or may not be real. Where DFT's layers of a compound film's own elements, or of Al or Zn, gather into islands, atoms also pass straight between those and the solids, which can speed etching as well as growth, though a step's values are a lone adatom's. Other atoms first have to leave theirs.", "simulation": "Our own mean-field rate equations, with 15 sites a nm² and nothing fitted to measurements, ran from the clean face for up to 100 cycles. Residues can go on building up for thousands, so even a growth that isn't marked as still changing may later fall, or stop. By-products never return, one with a metal, Si or B but no C or H leaves no faster than its vapour pressure in that functional allows (where it isn't also a reactant, and the calculated solids and 100 Pa of O2 can make it up; RPBE's is often many powers of ten above the others', and can give false etching), and the face keeps its structure. In a cycle, residues stay on top and block the face, and a solid that their chemical potentials favour is only noted. The precursor was also run by itself, on the steps that all its cycles on this face share, and once more with its metal's carbides, nitrides, oxides and phosphides free to grow and one atomic layer of the film within reach. Any carbon of its own can also become graphite, with no barrier, in a third such run, and in no other. In those three its own O, and its N except on a nitride, are crowded as its other fragments are. No other solid has a surface of its own, so the model can miss the growth of an oxide that ends a real window. The cycles ended sooner only where they repeated exactly, or were very slow to integrate. Any others are marked as still changing if their deposit varied by over 5% plus 0.005 atoms a nm² in the last 30, unless they swing. A swing's mean can depend on the time steps. The metal and each calculated compound of the film's two elements can grow, with no barrier to nucleation or to mixing, though a bare metal atom reaches a compound only through its pure solid, and one atomic layer of the earlier film can react in each cycle, or in the whole of a reactant's run by itself. Many windows rest on that depth. Si or B that nothing takes up stays adsorbed, so its dose limits itself by assumption. Bare foreign adatoms that are under 1e-20 a site name no solid, unless the face also holds islands of them, or bare carbon chains. A gas whose solids weren't calculated is assumed to have another halide's vapour pressure: IrCl3 takes IrI3's. In rev-vdW-DF2 at 300 °C, 37 pairs of one metal's like chlorides, bromides and iodides, of which at least one was under 100 Pa, differed by a mean 0.8 powers of ten (6% of the free energy of vaporisation), and Mo's and Rh's fluorides by up to 4.", "crowding": "A fragment's binding weakens as in DFT's layers of it, or of one with the same two or more atoms other than H, and steeply beyond the densest, which a small cell can make too sharp for a large ligand. Any other, and NH3, is raised by the layer's spreading pressure times its van der Waals footprint, and if it's volatile by at most its binding. Any attraction in DFT's layers is left out, unless single atoms gather into islands. A gas with a calculated vapour pressure counts as volatile above 1e-4 Pa, a sharp switch that can itself start or stop the growth. Only this cycle's own layers lend their curves, so another cycle on this face may crowd the same fragment differently. A molecule that may lie on top of the layer takes almost no room, so one that evaporates slowly can pile up past a layer. A metal complex's saddle is raised as its reactants are, and any other by the mean of its two sides. There are no hydrogen bonds between unlike species, so NH3 and H2O are hindered too much. In 5678 of our rev-vdW-DF2 calculations of a fragment or a saddle in a layer of another, made after this rule was chosen, the mean rise was 0.52 eV, and 0.80 eV by this rule, whose mean error was 0.50 eV (77% of the rises' mean size). 40% of those layers were of O, CO, Cl or F, and 75% on pure metals. A full layer can jam, since a step's products need their whole size in it, which can give a false lack of growth. Growth can be very sensitive to those sizes: making one residue 7% smaller cut one cycle's a hundredfold, and giving fragments that differ only in H their own sizes, in place of one, moved some onsets by over 200 K, in several functionals alike. The model also assumes that H crowds only H, that bare metal atoms crowd only each other, that a co-reactant's own O, N, halogen, Si, B, Al or Zn species crowd only each other (but for O beside a halide or oxide precursor), and that all the rest crowd each other. In DFT's layers those groups do crowd each other. The assumption stands in for a real layer's defects and for reactions on top of it, so the groups' amounts can add up to more than a real face holds. One further run has a single group. Where a layer was calculated in two cells, and its lone fragment binds more strongly in the wider one than in the narrower, that gain is left out, as is any smaller repulsion."}, "checks_against_measurements": ["This model missed our pass mark against published processes (70% of each outcome right, and temperatures within 50 K, better than guessing their median and 75% in order). So did an earlier version, whose cases guided its changes. It ran at its own doses, on flat faces, and is fitted to no case, but wasn't built blind to any. Growth counted, self-limited or not, at any temperature that the paper tried, unless one foreign solid stayed favoured. The figures are rev-vdW-DF2's. Its new cases are too few for a pass. Of 6 processes that grew the metal, it grew it in 3, but all of those are just old cases with one more dose. In 6 that grew an oxide or a nitride, it grew no metal, but nothing else either. For 7 precursors, its temperatures of decomposition were a mean 219 K from the published ones (42% of the absolute temperature; +162 K with its sign), or 120 K (23%; +40 K) if their carbon can become graphite, against 85 K for guessing their median. Many of the published ones are only upper bounds, and one is disputed. On the old cases, which are no test of the changes, it grew the metal in 19 of the 24 that did (RPBE in 4, and rev-vdW-DF2 in 2 if every adsorbate crowds every other), and wrongly in 3 of the 11 that didn't. It was off by 78 K (16%; +58 K) in 18 lowest reported temperatures of growth, against 47 K for guessing, and by 267 K (50%; +255 K) in 8 of decomposition, or 126 K (24%; +37 K) with graphite, against 86 K. Temperatures outside 50 to 650 °C count as those ends, and without graphite 9 of the 15 precursors didn't decompose below 650 °C. Most of the processes that grew the metal burn the ligands of Ru, Rh or Ir, and none confirms the model's growth from a chloride, or of a silicide or an aluminide.", "Against the tabulated enthalpies of 26 whole reactions of 12 precursors (halides, carbonyls and RuO₄), for each molecule of precursor, the mean absolute error was 1.57 eV (47% of the mean size) in rev-vdW-DF2, 1.59 (47%) in r²SCAN+rVV10, 1.94 (57%) in optB88-vdW and 1.76 (52%) in RPBE. Every one was too far uphill in every method, so the methods' spread doesn't show this error. VASP repeated three of them in all but RPBE, and was a further 0.05 to 0.36 eV uphill (2% to 13% of the error). In rev-vdW-DF2, 93 differences between them of over 0.3 eV (5.1 on average) were 15% off, and 95% had the right sign. So rev-vdW-DF2 missed our pass mark (0.5 eV and 15%). For 3 that burn two precursors' ligands, the mean absolute error was 5.53 eV (8.9% of the mean size) in rev-vdW-DF2, 4.46 (7.1%) in r²SCAN+rVV10, 5.67 (9.1%) in optB88-vdW and 4.88 (7.8%) in RPBE. So rev-vdW-DF2 missed our pass mark (the same).", "Against 15 barriers of small molecules on Ru, Rh, Ir and NiAl, derived from measurements (three are those of functionals that match molecular beams, one of them RPBE), the mean absolute error was 0.41 eV (46% of the mean size) in rev-vdW-DF2, 0.50 (55%) in r²SCAN+rVV10, 0.35 (39%) in optB88-vdW and 0.16 (18%) in RPBE. On average rev-vdW-DF2 put the 7 from the gas 0.56 eV (77%) too low, the 5 splittings on the surface 0.29 eV (31%) too low and the 3 recombinations 0.28 eV (22%) too high. In rev-vdW-DF2, 29 differences between them of over 0.2 eV (0.87 on average) were 58% off, and 86% had the right sign. So rev-vdW-DF2 missed our pass mark (0.2 eV and 25%, with differences under 50% off and 85% right in sign). RPBE met it. Trends between faces are barely tested. No measured case had a halogen, a precursor or a large ligand, or was on Mo or a silicide.", "Against 9 binding energies of H, O and small molecules on Ru, Rh and Ir, derived from measurements, the mean absolute error was 0.33 eV (29% of the mean size) in rev-vdW-DF2, 0.49 (43%) in r²SCAN+rVV10, 0.33 (29%) in optB88-vdW and 0.29 (25%) in RPBE. In rev-vdW-DF2, all of them were too strong. RPBE's error is mostly that of NH₃ and two alkanes, which it binds too weakly or not at all. In rev-vdW-DF2, 7 differences between them of over 0.2 eV (0.61 on average) were 25% off, and 100% had the right sign. So rev-vdW-DF2 missed our pass mark (0.2 eV and 25%, with differences under 50% off and 85% right in sign). Trends between faces are barely tested. No measured case had a halogen, a precursor or a large ligand, or was on Mo or a compound."], "this_network": {"fragments": 83, "steps": {"with a saddle": 110, "with no saddle on their lowest proposed path": 7, "with an estimated top": 5, "dropped, since a fragment of theirs falls apart by itself": 1}, "layers": 17}, "how_steps_are_given": "Each functional's list is the reaction energy and the barrier (electronic, in eV), and log10 of the rate constant per second at 200, 300 and 400 °C. All are for the bare face, and count from reactants that lie apart, so crowding changes them. A rate is the constant times each reactant's coverage, and a landing's is for one site at its dose's pressure. The bonds and the prefactor are rev-vdW-DF2's, and the prefactor goes with the electronic barrier at 300 °C. The lists of fastest steps rank only scissions, chosen transfers and desorption, and not additions or most other reverse steps, which may be faster.", "cycle": {"simulation": "rev-vdW-DF2's at 300 °C", "outcome": "self-limited growth, off the film's composition", "its last cycle's balance for each Ir atom, to two figures, without traces but with side reactions, which an endless supply of gas can make huge": "Ir(acac)(CO)2(g) + 0.098 H2(g) → 0.075 Ir3Si(s) + 0.77 Ir(s) + 0.97 CH3C(O)CHCCH2(g) + 0.52 CO2(g) + 1.5 CO(g) + 0.23 HCl(g) + 0.46 H2O(g)", "route": "One closed route along that cycle's net flows, for one unit of Ir. Others run beside it, so its net reaction needn't be the balance. On balance this route takes up no Si2Cl6 and H2.", "net": {"reaction": "Ir(acac)(CO)2(g) → Ir(s) + CH3C(O)CHCCH2(g) + 1/2 CO2(g) + 3/2 CO(g) + 1/2 H2O(g)", "electronic energy, and free energy at 200, 300 and 400 °C with each gas at 1 bar, in eV": {"rev-vdW-DF2": [2.66, 0.55, 0.15, -0.24], "r²SCAN+rVV10": [2.88, 0.37, -0.02], "optB88-vdW": [2.72, 0.61, 0.21, -0.18], "RPBE": [2.47, 0.36, -0.03, -0.43]}, "by_other_methods": {"about": "Enthalpy at 298 K, partly from measurement. The gases and the solid's free atoms are in each method, in Gaussians, with rev-vdW-DF2's vibrations. The atoms condense by their elements' measured enthalpies of sublimation (CRC Handbook, 2000), and a compound forms from its elements in rev-vdW-DF2. It has no spin–orbit coupling, whose lowering of a heavy atom would put deposition further downhill. No rate or simulation uses it. Against the tabulated enthalpies of 12 reductions of gaseous halides and oxides by H₂, the mean absolute error was 0.46 eV (20% of the mean size) in ωB97M-V, 0.55 (23%) in ωB97M(2) and 0.35 (15%) in CCSD(T). So ωB97M-V missed our pass mark (0.5 eV and 15%). On the 26 reactions by which the slabs' methods were checked, the mean absolute error was 0.72 eV (21% of the mean size) in ωB97M-V, 0.85 (25%) in ωB97M(2) and 0.32 (9.4%) in CCSD(T). On the 3 that burn ligands, the mean absolute error was 1.68 eV (2.7% of the mean size) in ωB97M-V, 1.68 (2.7%) in ωB97M(2) and 0.32 (2.1%) in CCSD(T) (on the 1 that gave a value). No scored case had Rh or Ir.", "enthalpy_at_25_°C_eV": {"CCSD(T)": 2.28, "ωB97M-V": 1.98, "ωB97M(2)": 2.8}}}, "doses": [{"dose": "Ir(acac)(CO)2", "sum": "Ir(acac)(CO)2(g) → Ir(s) + CH3C(O)CHCCH2(g) + 1/2 CO2(g) + 3/2 CO(g) + 1/2 H2O(g)", "steps": [{"step": "Ir(acac)(CO)2(g) → Ir(acac)(CO)2*", "rev-vdW-DF2": [-2.76, 0.0, 3.6, 3.6, 3.6], "r²SCAN+rVV10": [-3.34, 0.0, 3.6, 3.6, 3.6], "optB88-vdW": [-2.64, 0.0, 3.6, 3.6, 3.6], "RPBE": [-0.68, 0.0, 3.6, 3.4, 2.6]}, {"step": "Ir(acac)(CO)2* → Ir(CO)2* + acac*", "rev-vdW-DF2": [-1.32, 0.16, 12.2, 12.5, 12.7], "r²SCAN+rVV10": [-1.43, 0.26, 11.1, 11.6, 12.0], "optB88-vdW": [-1.2, 0.08, 13.0, 13.1, 13.1], "RPBE": [-1.1, 0.0, 13.0, 13.1, 13.1], "bonds_at_the_saddle": "Ir–O 2.60 Å", "log10_prefactor": 13.9}, {"step": "acac* → CH3C(O)CHC(CH2)O* + H*", "rev-vdW-DF2": [-0.31, 0.46, 10.2, 10.8, 11.3], "r²SCAN+rVV10": [-0.55, 0.5, 9.7, 10.5, 11.0], "optB88-vdW": [-0.17, 0.34, 11.4, 11.9, 12.2], "RPBE": [-0.15, 0.2, 12.9, 13.1, 13.1], "bonds_at_the_saddle": "C–H 1.42 Å", "log10_prefactor": 14.9}, {"step": "CH3C(O)CHC(CH2)O* → CH3C(O)CHCCH2* + O*", "rev-vdW-DF2": [1.0, 1.42, -0.4, 2.2, 4.0], "r²SCAN+rVV10": [1.21, 1.6, -2.3, 0.6, 2.7], "optB88-vdW": [0.82, 1.22, 1.7, 4.0, 5.5], "RPBE": [0.71, 1.16, 2.4, 4.5, 6.0], "bonds_at_the_saddle": "C–O 2.47 Å", "log10_prefactor": 14.7}, {"step": "CH3C(O)CHCCH2* → CH3C(O)CHCCH2(g)", "rev-vdW-DF2": [2.94, 2.94, -10.4, -5.1, -1.4], "r²SCAN+rVV10": [3.31, 3.31, -14.4, -8.4, -4.2], "optB88-vdW": [2.85, 2.85, -9.5, -4.4, -0.8], "RPBE": [1.54, 1.54, 4.4, 7.2, 9.1], "log10_prefactor": 20.7}, {"step": "Ir(CO)2* → Ir(CO)* + CO*", "rev-vdW-DF2": [0.51, 1.22, -0.7, 1.5, 3.1], "r²SCAN+rVV10": [0.63, 1.43, -2.9, -0.3, 1.6], "optB88-vdW": [0.49, 1.14, 0.1, 2.2, 3.7], "RPBE": [0.55, 1.2, -0.5, 1.7, 3.2], "bonds_at_the_saddle": "Ir–C 3.02 Å", "log10_prefactor": 12.3}, {"step": "Ir(CO)* → Ir* + CO*", "rev-vdW-DF2": [0.98, 1.49, -3.3, -0.5, 1.4], "r²SCAN+rVV10": [1.12, 1.62, -4.6, -1.7, 0.4], "optB88-vdW": [0.94, 1.48, -3.2, -0.4, 1.5], "RPBE": [1.11, 1.63, -4.8, -1.8, 0.3], "bonds_at_the_saddle": "Ir–C 2.64 Å", "log10_prefactor": 12.5}, {"step": "CO* + O* → CO2*", "times": "1/2", "rev-vdW-DF2": [-0.41, 0.23, 10.5, 10.9, 11.2], "r²SCAN+rVV10": [-0.5, 0.22, 10.5, 10.9, 11.3], "optB88-vdW": [-0.34, 0.21, 10.6, 11.1, 11.3], "RPBE": [-0.39, 0.19, 10.9, 11.3, 11.5], "bonds_at_the_saddle": "C–O 2.06 Å", "log10_prefactor": 12.9}, {"step": "CO2* → CO2(g)", "times": "1/2", "rev-vdW-DF2": [0.97, 0.97, 6.3, 8.0, 9.2], "r²SCAN+rVV10": [1.22, 1.22, 3.6, 5.8, 7.3], "optB88-vdW": [0.95, 0.95, 6.6, 8.2, 9.4], "RPBE": [0.3, 0.3, 13.0, 13.1, 13.1], "log10_prefactor": 16.6}, {"step": "CO* → CO(g)", "times": "3/2", "rev-vdW-DF2": [1.51, 1.51, 0.9, 3.5, 5.4], "r²SCAN+rVV10": [1.62, 1.62, -0.3, 2.5, 4.5], "optB88-vdW": [1.44, 1.44, 1.6, 4.1, 5.9], "RPBE": [1.07, 1.07, 5.5, 7.3, 8.6], "log10_prefactor": 16.8}, {"step": "H* + O* → OH*", "times": "1/2", "rev-vdW-DF2": [-1.06, 0.36, 9.6, 10.2, 10.6], "r²SCAN+rVV10": [-1.05, 0.49, 8.3, 9.1, 9.7], "optB88-vdW": [-1.09, 0.38, 9.5, 10.1, 10.5], "RPBE": [-1.2, 0.29, 10.4, 10.9, 11.2], "bonds_at_the_saddle": "O–H 1.57 Å", "log10_prefactor": 13.4}, {"step": "OH* + H* → H2O*", "times": "1/2", "rev-vdW-DF2": [0.89, 1.1, 1.2, 3.2, 4.6], "r²SCAN+rVV10": [1.04, 1.25, -0.4, 1.9, 3.5], "optB88-vdW": [0.91, 1.16, 0.6, 2.6, 4.1], "RPBE": [0.87, 1.15, 0.7, 2.7, 4.2], "bonds_at_the_saddle": "O–H 1.22 Å", "log10_prefactor": 12.8}, {"step": "H2O* → H2O(g)", "times": "1/2", "rev-vdW-DF2": [0.73, 0.73, 8.5, 9.6, 10.4], "r²SCAN+rVV10": [0.92, 0.92, 6.5, 8.0, 9.0], "optB88-vdW": [0.68, 0.68, 9.0, 10.1, 10.8], "RPBE": [0.33, 0.33, 12.7, 13.1, 13.1], "log10_prefactor": 16.0}, {"step": "Ir* → Ir(s)", "reaction_energy_eV": {"rev-vdW-DF2": -1.2, "r²SCAN+rVV10": -1.33, "optB88-vdW": -1.1, "RPBE": -1.08}}]}]}, "competing_reactions": {"fastest_steps_of_each_reactant_and_ligand": {"Ir(acac)(CO)2*": [{"step": "Ir(acac)(CO)2* → Ir(CO)2* + acac*", "values": "as above"}, {"step": "Ir(acac)(CO)2* → Ir(CH3C(O)CHC(CH2)O)(CO)2* + H*", "rev-vdW-DF2": [-0.28, 0.45, 8.5, 9.1, 9.5], "r²SCAN+rVV10": [-0.5, 0.35, 9.6, 10.0, 10.2], "optB88-vdW": [-0.24, 0.45, 8.5, 9.0, 9.5], "RPBE": [-0.41, 0.62, 6.7, 7.5, 8.2], "bonds_at_the_saddle": "C–H 1.53 Å", "log10_prefactor": 13.0}, {"step": "Ir(acac)(CO)2* → Ir(acac)(CO)* + CO*", "rev-vdW-DF2": [-0.99, 0.46, 8.2, 9.1, 9.7], "r²SCAN+rVV10": [-1.09, 0.63, 6.5, 7.6, 8.5], "optB88-vdW": [-0.87, 0.34, 9.6, 10.2, 10.7], "RPBE": [-0.73, 0.1, 12.1, 12.3, 12.4], "bonds_at_the_saddle": "Ir–C 2.07 Å", "log10_prefactor": 13.2}, {"step": "Ir(acac)(CO)2* → Ir(acac)(CO)2(g)", "rev-vdW-DF2": [2.76, 2.76, -10.1, -5.1, -1.5], "r²SCAN+rVV10": [3.34, 3.34, -16.3, -10.2, -5.9], "optB88-vdW": [2.64, 2.64, -8.8, -4.0, -0.6], "RPBE": [0.68, 0.68, 12.1, 13.1, 13.1], "log10_prefactor": 19.2}], "Si2Cl6*": [{"step": "Si2Cl6* → Si2Cl6(g)", "rev-vdW-DF2": [0.56, 0.56, 11.6, 12.4, 13.0], "r²SCAN+rVV10": [0.66, 0.66, 10.5, 11.5, 12.2], "optB88-vdW": [0.72, 0.72, 9.9, 11.0, 11.8], "RPBE": [-0.4, 0.0, 13.0, 13.1, 13.1], "log10_prefactor": 17.3}, {"step": "Si2Cl6* → SiCl2SiCl3* + Cl*", "rev-vdW-DF2": [-1.86, 0.68, 5.2, 6.4, 7.3], "r²SCAN+rVV10": [-2.12, 0.74, 4.5, 5.9, 6.8], "optB88-vdW": [-1.63, 0.72, 4.8, 6.1, 7.0], "RPBE": [-1.2, 1.11, 0.7, 2.7, 4.1], "bonds_at_the_saddle": "Si–Cl 2.25 Å", "log10_prefactor": 12.4}, {"step": "Si2Cl6* → 2 SiCl3*", "note": "Its top isn't a converged saddle, but is held where a learned potential's was.", "rev-vdW-DF2": [-2.55, 4.4, 5.8, 6.8], "r²SCAN+rVV10": [-2.87, 0.82, 3.8, 5.3, 6.4], "optB88-vdW": [-2.31, 0.82, 3.8, 5.3, 6.4], "RPBE": [-1.76, 1.14, 0.4, 2.5, 4.0], "log10_prefactor": 12.6}], "H2*": [{"step": "H2* → H2(g)", "rev-vdW-DF2": [0.06, 0.06, 11.8, 11.7, 11.6], "r²SCAN+rVV10": [0.07, 0.07, 11.6, 11.6, 11.5], "optB88-vdW": [0.07, 0.07, 11.7, 11.6, 11.6], "RPBE": [-0.02, 0.0, 12.6, 12.4, 12.2], "log10_prefactor": 12.2}, {"step": "H2* → 2 H*", "rev-vdW-DF2": [-0.66, 0.42, 6.4, 7.2, 7.7], "r²SCAN+rVV10": [-0.99, 0.4, 6.6, 7.3, 7.8], "optB88-vdW": [-0.51, 0.43, 6.4, 7.1, 7.7], "RPBE": [-0.48, 0.53, 5.3, 6.2, 6.9], "bonds_at_the_saddle": "H–H 0.79 Å", "log10_prefactor": 10.9}], "acac*": [{"step": "acac* → CH3C(O)CHC(CH2)O* + H*", "values": "as above"}], "CO*": [{"step": "CO* → CO(g)", "values": "as above"}, {"step": "CO* → C* + O*", "rev-vdW-DF2": [1.82, 2.46, -13.0, -8.5, -5.4], "r²SCAN+rVV10": [1.65, 2.65, -15.1, -10.2, -6.8], "optB88-vdW": [1.86, 2.35, -11.9, -7.6, -4.6], "RPBE": [1.94, 2.48, -13.2, -8.7, -5.5], "bonds_at_the_saddle": "C–O 2.24 Å", "log10_prefactor": 13.1}]}, "the_precursor_alone": {"about": "One dose and purge of the precursor on the clean face at 400 °C, in rev-vdW-DF2's simulation.", "gases_given_off_less_taken_up_per_nm2": {"CO(g)": 65, "Ir(acac)(CO)2(g)": -35, "CH3C(O)CHCCH2(g)": 34, "H2O(g)": 17, "CO2(g)": 4.4, "H2(g)": 0.11, "CH3CCH(g)": 0.086}, "left_on_each_nm2": {"O*": 13, "SiOC(CH3)(CHC(CH3)(O))*": 0.45}, "one_of_its_routes": "Ir(acac)(CO)2(g) → Ir(s) + CH3C(O)CHCCH2(g) + 2 CO(g) + 1/2 H2O(g) + 1/2 O*", "steps": [{"step": "Ir(acac)(CO)2(g) → Ir(acac)(CO)2*", "values": "as above"}, {"step": "Ir(acac)(CO)2* → Ir(CO)2* + acac*", "values": "as above"}, {"step": "acac* → CH3C(O)CHC(CH2)O* + H*", "values": "as above"}, {"step": "CH3C(O)CHC(CH2)O* → CH3C(O)CHCCH2* + O*", "values": "as above"}, {"step": "CH3C(O)CHCCH2* → CH3C(O)CHCCH2(g)", "values": "as above"}, {"step": "Ir(CO)2* → Ir(CO)* + CO*", "values": "as above"}, {"step": "Ir(CO)* → Ir* + CO*", "values": "as above"}, {"step": "CO* → CO(g)", "times": "2", "values": "as above"}, {"step": "H* + O* → OH*", "times": "1/2", "values": "as above"}, {"step": "OH* + H* → H2O*", "times": "1/2", "values": "as above"}, {"step": "H2O* → H2O(g)", "times": "1/2", "values": "as above"}, {"step": "Ir* → Ir(s)", "values": "as above"}]}, "by_thermodynamics": {"about": "Each reactant's most favourable overall reaction by itself or with the film, whatever its rate, among the calculated solids and this network's gases, by rev-vdW-DF2's free energy at 300 °C.", "Ir(acac)(CO)2": {"reaction": "7/2 IrSi(s) + Ir(acac)(CO)2(g) → 3/2 Ir3Si(s) + 2 SiO2(s) + 21/4 C(s) + 7/4 CH4(g)", "electronic energy, and free energy at 200, 300 and 400 °C with each gas at 1 bar, in eV": {"rev-vdW-DF2": [-9.79, -9.43, -9.35, -9.25], "r²SCAN+rVV10": [-10.62, -10.26, -10.17, -10.08], "optB88-vdW": [-10.16, -9.8, -9.72, -9.62], "RPBE": [-7.4, -7.03, -6.95, -6.85]}, "agreement": "The functionals agree on the sign at 300 °C, where they differ by up to 3.22 eV, or 36% of its mean size."}, "Si2Cl6": {"reaction": "2 IrSi(s) + Si2Cl6(g) → 1/2 Ir4Si5(s) + 3/2 SiCl4(g)", "electronic energy, and free energy at 200, 300 and 400 °C with each gas at 1 bar, in eV": {"rev-vdW-DF2": [-0.34, -0.56, -0.59, -0.63], "r²SCAN+rVV10": [-0.44, -0.66, -0.7, -0.73], "optB88-vdW": [-0.28, -0.49, -0.53, -0.57], "RPBE": [-0.38, -0.59, -0.63, -0.67]}, "agreement": "The functionals agree on the sign at 300 °C, where they differ by up to 0.17 eV, or 28% of its mean size."}, "H2": "none"}, "decomposition_in_the_gas": {"method": "Single points in Gaussian bases in our DFT code, on PBE0-D3(BJ) structures, for the single steps that a search with the learned potential OrbMol-v2 found likeliest. Saddles have transition-state theory's rates, and bonds that break without one a ceiling, from rejoining at every collision. The rates are for 10 Pa of the vapour in 100 Pa of N2, and are forward ones alone, so less is lost where the products rejoin. Surfaces, chains and routes of several steps aren't counted, and can be far faster. Against 5 measured rates of silanes' and aluminium alkyls' eliminations at high pressure, the rates were off by a mean factor of 18.1 in ωB97M-V, 19.8 in PBE0-D3(BJ) and 86.0 in r²SCAN-D4. As free-energy barriers, in ωB97M-V, 8 differences between them of over 0.2 eV (0.68 on average) were 29% off, and 100% had the right sign. So ωB97M-V missed our pass mark (tenfold, with differences under 50% off and 85% right in sign). No transition metal's rate was checked, nor the slowing at low pressure. These rates aren't in the simulation.", "Ir(acac)(CO)2": {"fastest_at_400_°C": "Ir(acac)(CO)2 → Ir(acac)(CO) + CO", "log10 of a ceiling on the calculated channels' forward rate per second at 200, 300 and 400 °C": {"ωB97M-V": [-11.7, -6.4, -2.7], "PBE0-D3(BJ)": [-14.8, -9.0, -5.0], "r²SCAN-D4": [-15.8, -9.8, -5.7], "ωB97M(2)": [-13.8, -8.1, -4.2], "CCSD(T)": [-12.9, -7.4, -3.6]}}, "Si2Cl6": {"fastest_at_400_°C": "Si2Cl6 → SiCl4 + SiCl2", "log10 of the calculated channels' forward rate per second at 200, 300 and 400 °C": {"ωB97M-V": [-7.2, -3.5, -1.0], "PBE0-D3(BJ)": [-7.7, -3.9, -1.3], "r²SCAN-D4": [-7.7, -4.0, -1.3], "ωB97M(2)": [-8.3, -4.4, -1.7], "CCSD(T)": [-8.8, -4.8, -2.1]}}, "H2": {"fastest_at_400_°C": "H2 → 2 H", "log10 of a ceiling on the calculated channels' forward rate per second at 200, 300 and 400 °C": {"ωB97M-V": [-39.8, -31.6, -25.8], "PBE0-D3(BJ)": [-38.0, -30.1, -24.5], "r²SCAN-D4": [-39.4, -31.3, -25.6], "ωB97M(2)": [-39.8, -31.6, -25.8], "CCSD(T)": [-40.2, -31.9, -26.1]}}}}, "simulated_growth": {"about": "Simulated every 25 °C. Growth is the metal's atoms a nm² in the last cycle, and counts from 0.15. It's unlimited, as in chemical vapour deposition, if it's over 30 or if a dose of the precursor by itself still deposits over a quarter as much after 200 to 1,900 s of it, on the shared steps, which lack any traps or routes that this cycle's add. That deposit may then still be changing, by tenfold or more. What one reactant deposits otherwise is named at about that share, and etching is a net loss of the metal. Such rates assume an endless supply of gas. Self-limited growth needn't be saturated, since the cycle may clear the residues that stop a reactant by itself. A window is where growth is self-limited, the metal's share of the deposit is within 9 at.% of the film's, the precursor doesn't go on depositing with its residues, and no foreign solid is named. One is named only if it's favoured at the end of every dose (in unlimited growth, of the precursor's), among the elements and the incomplete set of compounds, nearly all binary, that were calculated. The face also has to hold over one atom a nm² of each of its foreign elements, even if only in whole ligands, so a solid may be favoured within a window too. Of several, the one that gains most for each of its atoms is named, though another may be more stable. All four functionals put every checked deposition from a halide, a carbonyl or RuO4 too far uphill, by about half of its enthalpy's mean size, so a lack of growth, or etching, may be false even where they agree.", "doubt": "Any metal from the precursor by itself grows at this compound face's rates, though it would soon cover the face, so such growth may be false. As the precursor lands, a ligand already lets go of much of its hold on the metal, so its binding includes that, and its first barriers aren't those of the whole molecule. Whether a search finds such a form is partly chance, and can make similar precursors' binding differ by over 2 eV. The precursor's carbon has no sink in the model's main runs, so any that stays shuts the face, and limits the growth by assumption. A lack of deposition by the precursor alone, or a window's upper end, is therefore no sign that it's stable. In the other limit, if its carbon can also become graphite with no barrier, which may be too easy, the precursor alone first goes on depositing at 550 °C in rev-vdW-DF2. Only bare C atoms and chains become graphite, so any other fragments can jam the face, and delay that by over 100 K. Near or below the simulated amounts of O*, DFT's layers rebuild the face or react, so their saturation is unsure, and a real face may go on reacting.", "rev-vdW-DF2": {"outcomes": {"50 to 75 °C": "no growth of IrSi", "100 to 200 °C": "no growth of IrSi, with solid SiO2 favoured", "225 to 250 °C": "self-limited growth, off the film's composition, with solid SiO2 favoured", "275 to 375 °C": "self-limited growth, off the film's composition", "400 to 650 °C": "unlimited growth, off the film's composition, with solid SiO2 favoured"}, "°C": [100, 150, 200, 250, 300, 350, 400], "Ir in a cycle": [0, 0, 0.075, 1.4, 5.8, 18, 34], "Si in a cycle": [0, 0, 0.011, 0.087, 0.45, 0.99, 1.1], "Ir from the precursor alone, with no sink for its carbon": [0, 0, 0.014, 0.02, 0, 0, 0], "Ir from the precursor alone, if its residues can form solids, and its carbon graphite, with no barrier": [0, 0, 0.014, 0.02, 0, 0, 0], "C left in broken ligands by its first dose": [7.7, 7.6, 6.4, 3.2, 0, 0.0056, 2.2], "at_200_°C_where_the_cycles_give_no_growth": {"left_on_each_nm2": {"Ir(CO)*": 3.7, "Cl*": 3.1, "H*": 3.1, "Ir(CO)2*": 0.8}, "most_limiting_step": "Ir(CO)* → Ir* + CO*, in the dose and purge of Si2Cl6. Its barrier on the bare face is 1.49 eV. Made ten times faster both ways, it raises the growth a few cycles later from 0.075 to 0.32, the most of 22 tried that pile up no residue. Over the last 20 of 200 more cycles the mean growth is 0.32 with that haste, and 0.075 without. It makes a bare adatom, which real growth may not need."}}, "r²SCAN+rVV10": {"outcomes": {"50 to 75 °C": "no growth of IrSi, with solid SiO2 favoured", "100 to 125 °C": "no growth of IrSi", "150 to 250 °C": "no growth of IrSi, with solid SiO2 favoured", "275 to 325 °C": "self-limited growth, off the film's composition, with solid SiO2 favoured", "350 to 425 °C": "self-limited growth, off the film's composition", "450 to 650 °C": "unlimited growth, off the film's composition, with solid SiO2 favoured"}, "°C": [100, 150, 200, 250, 300, 350, 400], "Ir in a cycle": [0, 0, 0, 0.087, 1.1, 5.3, 16], "Si in a cycle": [0, 0, 0, 0.011, 0.09, 0.41, 0.91], "Ir from the precursor alone, with no sink for its carbon": [0, 0, 0, 0.02, 0.025, 0, 0], "Ir from the precursor alone, if its residues can form solids, and its carbon graphite, with no barrier": [0, 0, 0, 0.02, 0.025, 0, 0], "C left in broken ligands by its first dose": [9.0, 8.4, 7.7, 5.1, 1.5, 0.16, 0.11], "at_250_°C_where_the_cycles_give_no_growth": {"left_on_each_nm2": {"H*": 8.5, "Cl*": 3.3, "Ir(CO)*": 2.4, "Ir(CO)2*": 1.8}, "most_limiting_step": "Ir(CO)* → Ir* + CO*, in the dose and purge of Si2Cl6. Its barrier on the bare face is 1.62 eV. Made ten times faster both ways, it raises the growth a few cycles later from 0.087 to 0.21, the most of 19 tried that pile up no residue. Over the last 20 of 200 more cycles the mean growth is 0.21 with that haste, and 0.087 without. It makes a bare adatom, which real growth may not need."}}, "optB88-vdW": {"outcomes": {"50 to 200 °C": "no growth of IrSi, with solid SiO2 favoured", "225 to 250 °C": "self-limited growth, off the film's composition, with solid SiO2 favoured", "275 to 400 °C": "self-limited growth, off the film's composition", "425 to 650 °C": "unlimited growth, off the film's composition, with solid SiO2 favoured"}, "°C": [100, 150, 200, 250, 300, 350, 400], "Ir in a cycle": [0, 0, 0.11, 2.4, 6.2, 19, 29], "Si in a cycle": [0, 0, 0.011, 0.13, 0.66, 1.5, 1.7], "Ir from the precursor alone, with no sink for its carbon": [0, 0, 0.019, 0.017, 0, 0, 0], "Ir from the precursor alone, if its residues can form solids, and its carbon graphite, with no barrier": [0, 0, 0.019, 0.017, 0, 0, 0], "C left in broken ligands by its first dose": [7.7, 7.3, 2.6, 1.6, 0.09, 0.1, 1.4], "at_200_°C_where_the_cycles_give_no_growth": {"left_on_each_nm2": {"Cl*": 5.0, "Ir(CO)*": 4.2, "H*": 0.73, "Ir(CO)2*": 0.3}, "most_limiting_step": "Ir(CO)* → Ir* + CO*, in the dose and purge of Si2Cl6. Its barrier on the bare face is 1.48 eV. Made ten times faster both ways, it raises the growth a few cycles later from 0.11 to 0.6, the most of 20 tried that pile up no residue. Over the last 20 of 200 more cycles the mean growth is 0.6 with that haste, and 0.11 without. It makes a bare adatom, which real growth may not need."}}, "RPBE": {"outcomes": {"50 to 125 °C": "no growth of IrSi, with solid SiO2 favoured", "150 to 200 °C": "no growth of IrSi", "225 to 250 °C": "no growth of IrSi, with solid SiO2 favoured", "275 to 650 °C": "self-limited growth, off the film's composition"}, "°C": [100, 150, 200, 250, 300, 350, 400], "Ir in a cycle": [0, 0, 0, 0.12, 1.5, 3.1, 5.3], "Si in a cycle": [0, 0, 0, 0, 0, 0, 0], "Ir from the precursor alone, with no sink for its carbon": [0, 0, 0, 0.013, 0.029, 0.017, 0.018], "Ir from the precursor alone, if its residues can form solids, and its carbon graphite, with no barrier": [0, 0, 0, 0.013, 0.029, 0.017, 0.018], "C left in broken ligands by its first dose": [5.4, 0, 0, 0, 0, 0, 0], "at_250_°C_where_the_cycles_give_no_growth": {"left_on_each_nm2": {"Ir(CO)*": 4.6, "H*": 0.12}, "most_limiting_step": "Ir(CO)* → Ir* + CO*, in the dose and purge of Si2Cl6. Its barrier on the bare face is 1.63 eV. Made ten times faster both ways, it raises the growth a few cycles later from 0.12 to 0.89, the most of 15 tried that pile up no residue. Over the last 20 of 200 more cycles the mean growth is 0.89 with that haste, and 0.12 without. It makes a bare adatom, which real growth may not need."}}, "rev-vdW-DF2, if every adsorbate crowds every other": {"50 to 200 °C": "no growth of IrSi, with solid SiO2 favoured", "225 °C": "self-limited growth, off the film's composition, with solid C favoured", "250 °C": "self-limited growth, off the film's composition, with solid SiO2 favoured", "275 to 375 °C": "self-limited growth, off the film's composition", "400 to 650 °C": "unlimited growth, off the film's composition, with solid SiO2 favoured"}, "rev-vdW-DF2, if a metal atom can join or leave the film with one halogen, as at a kink": {"50 to 75 °C": "no growth of IrSi", "100 to 200 °C": "no growth of IrSi, with solid SiO2 favoured", "225 to 250 °C": "self-limited growth, off the film's composition, with solid SiO2 favoured", "275 to 375 °C": "self-limited growth, off the film's composition", "400 to 650 °C": "unlimited growth, off the film's composition, with solid SiO2 favoured"}}, "one_simulated_cycle": {"about": "Cycle 47 of rev-vdW-DF2's simulation at 300 °C, on each nm². Only the largest amounts are given.", "doses": [{"dose": "Ir(acac)(CO)2", "gases_given_off_less_taken_up": {"CO(g)": 8.0, "Ir(acac)(CO)2(g)": -5.8, "CH3C(O)CHCCH2(g)": 5.6, "CO2(g)": 2.7, "H2O(g)": 2.6, "Hacac(g)": 0.14, "H2(g)": 0.094}, "left_after_its_purge": {"Cl*": 1.6, "Ir(CO)*": 0.86, "O*": 0.21, "OH*": 0.082}, "change_in_solids": {"Ir(s)": 5.0}}, {"dose": "Si2Cl6", "gases_given_off_less_taken_up": {"CO(g)": 0.55, "CO2(g)": 0.3, "Si2Cl6(g)": -0.23, "H2(g)": 0.016, "C2H4(g)": 0.011, "HCl(g)": 0.0099}, "left_after_its_purge": {"Cl*": 2.9}, "change_in_solids": {"Ir(s)": -0.5, "Ir3Si(s)": 0.45}}, {"dose": "H2", "gases_given_off_less_taken_up": {"HCl(g)": 1.3, "H2(g)": -0.68, "CO(g)": 0.014}, "left_after_its_purge": {"Cl*": 1.6}, "change_in_solids": {}}]}, "simulated_window_up_to_400_°C": {"rev-vdW-DF2": "none", "r²SCAN+rVV10": "none", "optB88-vdW": "none", "RPBE": "none", "agreement": "No functional has one.", "rev-vdW-DF2, if every adsorbate crowds every other": "none", "rev-vdW-DF2, if a metal atom can join or leave the film with one halogen, as at a kink": "none", "self-limited growth, without the window's other conditions": {"rev-vdW-DF2": "225 to 375 °C", "r²SCAN+rVV10": "275 to 400 °C", "optB88-vdW": "225 to 400 °C", "RPBE": "275 to 400 °C"}}}